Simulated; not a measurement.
{"formula": "V2O5", "space_group": "Pmmn", "property": "the band gap in LAK, TASK, mTASK or HLE17, semilocal stand-ins for a hybrid", "method": {"name": "a meta-GGA made for gaps, starting from the crystal as relaxed in r²SCAN+rVV10", "program": "VASP 6.6.1", "settings": {"functional": "LAK"}, "run_in": "LAK", "in_general": "Each meta-GGA is self-consistent on the ground state's structure and magnetic order, without spin–orbit coupling. In our tests against measured gaps, mean errors for s–p semiconductors and wide-gap insulators were: TASK +0.1 and −0.5 eV, mTASK +0.4 and +0.5, LAK −0.2 and −2.4, HLE17 −0.3 and −1.7, and r²SCAN −0.6 and −2.5. All were low for oxides with empty d shells, and TASK averaged −0.7 in oxides and fluorides. VASP gives the levels, and our own scripts find the band edges. Any check in GPAW calls Libxc through a wrapper of our own for LAK and HLE17, and makes some of its PAW files afresh."}, "structure": {"origin_choice": 2, "cell": {"a": 3.535, "b": 11.564, "c": 4.222}, "sites": [["V", "4e", 0.25, 0.1018, 0.1118], ["O", "2a", 0.25, 0.25, 1.0064], ["O", "4e", 0.25, 0.1032, 0.4852], ["O", "4e", 0.25, 0.5687, 0.9962]], "relaxed_in": "r²SCAN+rVV10", "starting_structure": "a measured one from the Crystallography Open Database"}, "values": {"band_gap_in_LAK_in_eV": 2.17, "excess_of_the_least_direct_gap_over_the_band_gap_in_LAK_in_eV": 0.31}, "notes_on_the_results": {"notes": ["Band gap in LAK, by VASP, on the structure that r²SCAN+rVV10 gave: 2.17 eV, indirect, from a point near k = (0.47, 0, 0.5) to Γ. The least direct gap is 2.48 eV, at the zone-boundary point k = (0, 0, 0.5). Here k is in the reciprocal axes of the conventional cell.", "Band gap in r²SCAN+rVV10 itself, by our DFT code in the ground state: 2.05 eV, indirect, from a point near k = (0.47, 0, 0.5) to Γ."]}, "run_times": {"this_calculation": ["VASP, LAK ground state and band-edge search (14 atoms, 48 k-points): 6.6 min on 16 vCPUs (AMD EPYC)."]}}